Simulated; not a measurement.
{"formula": "Sr2PdPt3Ga4", "space_group": "P-4m2", "property": "electric field gradients and quadrupole couplings", "method": {"name": "r²SCAN", "program": "our DFT code", "known_error": "These runs use's own PAW data, which differ from the ground state's."}, "notes": ["The gradients are for atoms at rest. Vzz is the tensor's principal value of largest size. A coupling is the size of eQVzz/h, for the isotope's tabulated quadrupole moment Q (Stone, IAEA, INDC(NDS)-0833, 2021). A site's number counts its element's sites in the structure's order.", "Spin–orbit coupling is left out, which can move the gradients at and beside Pt. In our tests it moved some heavy elements' by next to nothing, and Bi's in Bi₂Se₃ by over half."], "caution": "Some of these results are doubtful; see the notes after them.", "structure": {"cell": {"a": 4.427, "c": 10.097}, "sites": [["Sr", "2g", 0, 0.5, 0.2472], ["Pd", "1a", 0, 0, 0], ["Pt", "1b", 0.5, 0.5, 0], ["Pt", "2g", 0, 0.5, 0.6283], ["Ga", "1c", 0.5, 0.5, 0.5], ["Ga", "1d", 0, 0, 0.5], ["Ga", "2g", 0, 0.5, 0.8779]], "relaxed_in": "r²SCAN", "starting_structure": "a calculated one from the Alexandria database"}, "values": {"sites": {"Sr": {"Vzz_1e21_V_per_m2": 1.37, "asymmetry": 0.88, "isotope": "87Sr", "quadrupole_coupling_size_MHz": 10.1, "highest_NQR_line_MHz": 1.58}, "Pd": {"Vzz_1e21_V_per_m2": 10.3, "asymmetry": 0.0, "isotope": "105Pd", "quadrupole_coupling_size_MHz": 164, "highest_NQR_line_MHz": 49.2}, "Pt1": {"Vzz_1e21_V_per_m2": 17.1, "asymmetry": 0.0, "Vzz_axis": "along c"}, "Pt2": {"Vzz_1e21_V_per_m2": -7.38, "asymmetry": 0.11, "Vzz_axis": "along c (towards a neighbouring Ga)"}, "Ga1": {"Vzz_1e21_V_per_m2": -0.85, "asymmetry": 0.0, "isotope": "69Ga", "quadrupole_coupling_size_MHz": 3.5, "highest_NQR_line_MHz": 1.75}, "Ga2": {"Vzz_1e21_V_per_m2": -0.35, "asymmetry": 0.0, "isotope": "69Ga", "quadrupole_coupling_size_MHz": 1.46, "highest_NQR_line_MHz": 0.73}, "Ga3": {"Vzz_1e21_V_per_m2": -4.14, "asymmetry": 0.92, "isotope": "69Ga", "quadrupole_coupling_size_MHz": 17.1, "highest_NQR_line_MHz": 9.7}}}, "ground_state": {"method": "r²SCAN", "program": "our DFT code", "energy_above_hull_meV_per_atom": 0, "magnetic_order": "none"}, "notes_on_the_results": {"notes": ["At Pt2, a coarser mesh of k-points changes the gradient by 5%.", "By Löwdin's projections in our DFT code, Pt1's d orbitals hold 9.04 electrons, and dxy + dx²−y² − (dxz + dyz)/2 − dz² is −0.13, with z along the axis of Vzz; Pt2's d orbitals hold 9.03 electrons, and dxy + dx²−y² − (dxz + dyz)/2 − dz² is +0.01, with z along the axis of Vzz. These counts move charge from anions to cations, so they compare only between sites with like neighbours, and to about 0.03 electron. A positive imbalance makes Vzz more positive, but uneven p orbitals, which aren't counted, often outweigh it.", "The gradient at Pd, Pt1 and Pt2 is what is left of large parts that cancel. In our repeats of gradients over 0.3 × 10²¹ V/m² that passed our other checks, our DFT code's and VASP's sizes differed by over a quarter at 3 of 36 sites of Pd.", "At Sr, Pd, Ga1, Ga2 and Ga3, a coarser mesh of k-points may change the gradient by up to a quarter, or by 0.04 × 10²¹ V/m² where it is small.", "We haven't compared a gradient at Pt1 and Pt2 with measurement, so the known error doesn't cover it.", "Where the asymmetry is near 1, Vzz's sign and axis say little."]}, "run_times": {"this_property": ["Our DFT code, r²SCAN single point with electric field gradients (10 atoms, 2,028 k-points): 75 s on 4 vCPUs (Intel Xeon).", "Our DFT code, r²SCAN single point with electric field gradients on a coarser k-mesh as a check (10 atoms, 968 k-points): 2.3 min on 4 vCPUs (Intel Xeon).", "Our DFT code, r²SCAN single point (10 atoms, 432 k-points): 53 s on 4 vCPUs (AMD EPYC).", "Together these used 18 vCPU-minutes."]}}